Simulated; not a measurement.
{"formula": "Sc2Ti4Cu3N3", "space_group": "C2/c", "property": "plasma frequency and Fermi velocity", "method": {"name": "r²SCAN", "program": "The DFT code and BoltzTraP2 26.3.1", "known_error": "In our tests on 28 metals, its plasma frequencies missed the measured ones by 13% in the median and were mostly too high, most of all in the magnets Fe and FeSn, at 1.7 and 2.6 times the measured."}, "notes": ["BoltzTraP2 interpolated the bands from 11201 irreducible k-points. The sums over the Fermi surface are at 300 K, without spin–orbit coupling. The plasma frequency is Drude's, unscreened. All electrons are taken to have one mean free path λ, which isn't calculated. Correlations that make electrons heavier are left out."], "values": {"plasma_frequency_eV": 2.73, "rms_fermi_velocity_1e5_m_per_s": 2.36, "resistivity_times_mean_free_path_1e-16_ohm_m2": 17.2, "lowest_plasma_frequency_eV": 1.96, "highest_plasma_frequency_eV": 3.1, "resistivity_times_mean_free_path_along_best_axis_1e-16_ohm_m2": 13.6, "resistivity_times_mean_free_path_along_worst_axis_1e-16_ohm_m2": 29.5}, "structure": {"cell": {"a": 9.055, "b": 5.234, "c": 13.451, "beta": 103.18}, "sites": [["Sc", "8f", 0.0438, 0.0821, 0.8875], ["Ti", "8f", 0.1105, 0.4104, 0.0826], ["Ti", "8f", 0.2255, 0.4185, 0.4174], ["Cu", "4e", 0, 0.4314, 0.25], ["Cu", "8f", 0.2413, 0.1565, 0.2503], ["N", "4c", 0.25, 0.25, 0], ["N", "8f", 0.0838, 0.2515, 0.5]], "relaxed_in": "r²SCAN", "starting_structure": "a calculated one from the Open Quantum Materials Database"}, "ground_state": {"method": "r²SCAN", "program": "dft", "energy_above_hull_meV_per_atom": 78, "magnetic_order": "none"}, "notes_on_the_results": {"notes": ["The plasma frequency is 3.10 eV at 2° from a, 2.99 along b and 1.96 at 2° from the normal to the ab plane, with a root mean square of 2.73. On their own k-mesh, these sums have 0.66 states per eV and atom at the Fermi level.", "The resistivity times λ is 13.6 × 10⁻¹⁶ Ω m² at 3° from a, 14.9 along b and 29.5 at 3° from the normal to the ab plane, with a harmonic mean of 17.2."]}, "run_times": {"this_property": ["r²SCAN single point with band energies, 31 runs (24 atoms, 160 k-points): from 35 s (bands at 320 k-points) to 3.9 min (bands at 684 k-points) on 16 vCPUs, summing to 62 min.", "BoltzTraP2, band interpolation and Boltzmann transport, 4 runs (24 atoms, 10 bands): from 4 s (524 irreducible k-points) to 8 s (1,469 irreducible k-points) on 4 vCPUs (Intel Xeon), summing to 22 s.", "BoltzTraP2, band interpolation and Boltzmann transport, 2 runs (24 atoms, 10 bands): 40 s (4,104 irreducible k-points) and 7.2 min (11,201 irreducible k-points) on 32 vCPUs.", "Together these used 21 vCPU-hours."]}}